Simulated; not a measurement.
{"formula": "FrPu2F8", "space_group": "C2/m", "property": "relaxed structure and formation energy", "method": {"name": "r²SCAN", "program": "dft", "known_error": "On compounds of Pa to Cm in our tests, with or without rVV10, it missed over 50 measured formation enthalpies by 0.07 to 0.08 eV per atom and 147 volumes by 2.2% on average."}, "notes": ["DFT took every step of the relaxation. No distortion of lower symmetry was looked for, except any that an order of spins or orbitals brings, so the crystal may be unstable against one.", "The values with spin–orbit coupling rest on a further run, with no atom moved and the spins started along c. All the others leave it out. With Pa to Cm we haven't tested the coupling's effect on the formation energy against measurement, and it can differ much between functionals and between programs.", "The hull is built from a list of measured and predicted phases of these elements, in the same method. Most of those were relaxed by a learned potential and then loosely by DFT, which in a few left the potential's cell as it was.", "The density takes Pu's mass number as 244.", "The states at the Fermi level are averaged over about 0.1 eV.", "A label such as F1 counts that element's sites, in the structure's order.", "Our list of phases has no other structure of this formula, so none was compared.", "Nearly all the compounds of Fr from which the hull is built are copies of like elements' compounds, so a missing competing phase is likelier than usual.", "A partly filled 5f shell has several states in r²SCAN, and a calculation can end in one that is up to 0.1 eV per atom above the lowest, with another gap and another ranking of the magnetic orders.", "The moments on plutonium are the spins alone, without the orbital moment, which opposes the spin and is usually as large or larger. The real moments on plutonium, and their order, may be quite different, or they may vanish. With five 5f electrons plutonium's real moment is about 1 μB at most, and with six it is zero, so a larger spin here doesn't mean a larger real moment.", "Francium and plutonium have no stable isotopes, so this crystal is radioactive.", "r²SCAN can give a metal moments that are too large, or that the real one lacks, and can choose the wrong order."], "caution": "Some of these results are doubtful; see the notes after them.", "values": {"formation_energy_eV_per_atom": -3.884, "energy_above_hull_meV_per_atom": 0, "band_gap_eV": 0.0, "states_at_fermi_level_per_eV_per_atom": 0.76, "unenhanced_sommerfeld_coefficient_mJ_per_K2_per_mol_of_atoms": 1.8, "density_g_per_cm3": 7.79, "volume_Å3_per_atom": 16.72, "magnetic_order": "ferromagnetic", "kind_of_order_is_decided_in_this_method": false, "net_moment_μB_per_formula_unit": 9.0, "formation_energy_with_spin_orbit_eV_per_atom": -3.887, "band_gap_with_spin_orbit_eV": 0.0, "states_at_fermi_level_with_spin_orbit_per_eV_per_atom": 0.8, "dimensions_of_bonding": 3, "is_polar": false, "nearest_neighbours_Å": {"Pu–F": 2.29, "Fr–F": 3.03}, "neighbours": {"Fr": "12 F at 3.03 to 3.24 Å [distorted FrF₁₂ cuboctahedron]", "Pu": "8 F (2 at 2.29, 4 at 2.32 and 2 at 2.40 Å)", "F1": "2 Pu at 2.32 Å (155° apart) and 1 Fr at 3.23 Å", "F2": "2 Pu at 2.32 Å (116° apart) and 1 Fr at 3.03 Å", "F3": "2 Pu at 2.29 and 2.40 Å (117° apart) and 2 Fr at 3.08 and 3.24 Å"}, "shortest_distances_of_other_pairs_Å": {"Pu–Pu": 3.94}, "lowest_mixture_of_other_formulas": [{"formula": "Fr2Pu6F25", "space_group": "P6/mmm", "share_of_atoms": 0.375, "formation_energy_eV_per_atom": -3.889, "structure_is_by_analogy": true}, {"formula": "PuF3", "space_group": "P6_3cm", "share_of_atoms": 0.318, "formation_energy_eV_per_atom": -4.194, "structure_is_by_analogy": true}, {"formula": "Fr2PuF6", "space_group": "P-3m1", "share_of_atoms": 0.307, "formation_energy_eV_per_atom": -3.503, "structure_is_by_analogy": true}], "energy_above_that_mixture_meV_per_atom": -16}, "structure": {"cell": {"a": 7.177, "b": 11.389, "c": 4.53, "beta": 96.45}, "sites": [["Fr", "2a", 0, 0, 0], ["Pu", "4h", 0, 0.3269, 0.5], ["F", "4g", 0, 0.2836, 0], ["F", "4i", 0.4101, 0, 0.2521], ["F", "8j", 0.1889, 0.153, 0.5593]], "relaxed_in": "r²SCAN", "before_relaxation": {"source": "a guess, made by putting other elements into another crystal's structure, with its cell estimated from like compounds, by learned potentials and a fit to DFT's volumes", "space_group": "C2/m", "cell": {"a": 7.151, "b": 11.372, "c": 4.506, "beta": 95.64}, "sites": [["Fr", "2a", 0, 0, 0], ["Pu", "4h", 0, 0.3267, 0.5], ["F", "4g", 0, 0.2837, 0], ["F", "4i", 0.4007, 0, 0.2583], ["F", "8j", 0.1869, 0.1528, 0.5698]]}}, "notes_on_the_results": {"notes": ["Through its 8 F, Pu shares edges with 3 Pu, and corners with 2 Pu. That count leaves out Fr.", "The formation energy is relative to bcc Fr (a calculated form, as the solid has never been made), distorted δ-Pu (not its usual form, antiferromagnetic in r²SCAN, unlike the real metal) and F₂ molecules.", "The relaxed crystal is itself among the listed phases, one built by analogy with a form of CsPu₂F₈.", "The magnetic order is undecided, since the lowest states are too close to rank with confidence.", "A distortion to a lower symmetry strains the crystal by up to 0.6% and shifts atoms by up to 0.05 Å, which is averaged out in the structure that is given. Before that averaging, Pu has 8 F at 2.29 to 2.40 Å.", "Its Fermi level lies about 0.1 eV above a gap of about 1.1 eV, with 1 electron between them for every 11 atoms. r²SCAN puts the filled 5f levels of plutonium too high and the empty ones too low, which can close a gap, and then makes its magnetic order unreliable. Such salts are usually insulators, so the real crystal may well have a gap."]}, "run_times": {"relaxation_and_ground_state": ["r²SCAN single point (11 atoms, 60 k-points, spin-polarised): 68 s on 4 vCPUs (Intel Xeon).", "r²SCAN single point, 23 runs (spin-polarised): from 14 s (11 atoms, 160 k-points, light settings) to 8.9 min (22 atoms, 80 k-points, light settings) on 16 vCPUs (Intel Xeon), summing to 38 min.", "r²SCAN single point (22 atoms, 240 k-points, spin-polarised): 28 min on 32 vCPUs (Intel Xeon).", "r²SCAN relaxation, 2 runs (spin-polarised): 3.3 min (11 atoms, 224 k-points, 9 steps) and 7.8 min (22 atoms, 120 k-points, 8 steps) on 16 vCPUs (Intel Xeon).", "r²SCAN single point, with its SCF unconverged (22 atoms, 240 k-points, spin-polarised): 20 min on 16 vCPUs (Intel Xeon).", "r²SCAN single point with band energies, 3 runs (11 atoms, 528 k-points, spin-polarised): from 2.6 min (bands at 14 k-points) to 2.9 min (bands at 317 k-points) on 16 vCPUs (Intel Xeon), summing to 8.3 min.", "r²SCAN single point with density of states (11 atoms, 120 k-points, 960-point k-mesh for the density of states, spin-polarised): 80 s on 16 vCPUs (Intel Xeon).", "r²SCAN+SOC single point with density of states (11 atoms, 120 k-points, 960-point k-mesh for the density of states): 15 min on 16 vCPUs (Intel Xeon).", "Together these used 40 vCPU-hours."]}}